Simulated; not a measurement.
{"formula": "Ru2GaAs", "space_group": "P4/mmm", "property": "plasma frequency and Fermi velocity", "method": {"name": "r²SCAN", "program": "The DFT code and BoltzTraP2 26.3.1", "known_error": "In our tests on 28 metals, its plasma frequencies missed the measured ones by 13% in the median and were mostly too high, most of all in the magnets Fe and FeSn, at 1.7 and 2.6 times the measured."}, "notes": ["BoltzTraP2 interpolated the bands from 5566 irreducible k-points. The sums over the Fermi surface are at 300 K, without spin–orbit coupling. The plasma frequency is Drude's, unscreened. All electrons are taken to have one mean free path λ, which isn't calculated. Correlations that make electrons heavier are left out."], "structure": {"cell": {"a": 3.01, "c": 6.052}, "sites": [["Ru", "2g", 0, 0, 0.2558], ["Ga", "1c", 0.5, 0.5, 0], ["As", "1d", 0.5, 0.5, 0.5]], "relaxed_in": "r²SCAN", "starting_structure": "a calculated one from the Alexandria database"}, "values": {"plasma_frequency_eV": 6.32, "rms_fermi_velocity_1e5_m_per_s": 9.71, "resistivity_times_mean_free_path_1e-16_ohm_m2": 12.2, "lowest_plasma_frequency_eV": 5.37, "highest_plasma_frequency_eV": 6.74, "resistivity_times_mean_free_path_along_best_axis_1e-16_ohm_m2": 10.7, "resistivity_times_mean_free_path_along_worst_axis_1e-16_ohm_m2": 16.6}, "ground_state": {"method": "r²SCAN", "program": "dft", "energy_above_hull_meV_per_atom": 98, "magnetic_order": "none"}, "notes_on_the_results": {"notes": ["The plasma frequency is 6.74 eV in the ab plane and 5.37 along c, with a root mean square of 6.32. On their own k-mesh, these sums have 0.22 states per eV and atom at the Fermi level.", "The resistivity times λ is 10.7 × 10⁻¹⁶ Ω m² in the ab plane and 16.6 along c, with a harmonic mean of 12.2."]}, "run_times": {"this_property": ["r²SCAN single point with band energies, 7 runs (4 atoms, 810 k-points): from 9 s (bands at 320 k-points) to 13 s (bands at 324 k-points) on 4 vCPUs, summing to 76 s.", "r²SCAN single point with band energies, 3 runs (4 atoms, 810 k-points): from 9 s (bands at 2,176 k-points) to 16 s (bands at 2,783 k-points) on 16 vCPUs (AMD EPYC), summing to 39 s.", "BoltzTraP2, band interpolation and Boltzmann transport, 4 runs (4 atoms, 4 bands): from 9 s (135 irreducible k-points) to 34 s (2,176 irreducible k-points) on 4 vCPUs (AMD EPYC), summing to 62 s.", "BoltzTraP2, band interpolation and Boltzmann transport (4 atoms, 4 bands, 5,566 irreducible k-points): 2.4 min on 32 vCPUs (AMD EPYC).", "Together these used 97 vCPU-minutes."]}}